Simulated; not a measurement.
{"formula": "Ba3Cu2O6", "space_group": "I4/mmm", "property": "Bader charges", "method": {"name": "r²SCAN, with Bader's analysis of the density", "program": "our DFT code", "known_error": "In our tests on over 100 crystals, our DFT code's and VASP's mean charges of an element differed by 0.01 e in the median, and by about 0.3 e at most, in perchlorates, where our DFT code's match a calculation with all the electrons."}, "notes": ["A Bader charge is not an oxidation state: in a salt it's usually smaller, and in an alloy it also counts how the atoms share the space.", "Our own script averages the atoms' charges, and gives any maximum of the density on a bond between two like atoms of a non-metal or metalloid to those atoms.", "Electrons between the atoms, as in an electride, count as an atom's unless the density has a maximum there.", "The remaining notes are on the crystal's structure and ground state.", "Without a U, r²SCAN can turn an insulating oxide or halide with moments into a metal.", "r²SCAN can give a metal moments that are too large, or that the real one lacks, and can choose the wrong order."], "values": {"mean_charges_e": {"Ba": 1.55, "Cu": 1.24, "O": -1.19}, "mean_basin_volumes_Å3": {"Ba": 22.5, "Cu": 9.9, "O": 13.4}}, "structure": {"cell": {"a": 3.965, "c": 21.321}, "sites": [["Ba", "2a", 0, 0, 0], ["Ba", "4e", 0, 0, 0.1801], ["Cu", "4e", 0, 0, 0.3982], ["O", "4e", 0, 0, 0.3072], ["O", "8g", 0, 0.5, 0.0887]], "relaxed_in": "r²SCAN", "starting_structure": "a calculated one from the Alexandria database"}, "ground_state": {"method": "r²SCAN", "program": "our DFT code", "energy_above_hull_meV_per_atom": 89, "magnetic_order": "antiferromagnetic"}, "run_times": {"this_property": ["Our DFT code, r²SCAN single point with Bader charges (22 atoms, 280 k-points, spin-polarised): 96 s on 16 vCPUs (AMD EPYC)."]}}